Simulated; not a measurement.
{"formula": "TiNb2Ga", "space_group": "P4/mmm", "property": "plasma frequency and Fermi velocity", "method": {"name": "r²SCAN", "program": "The DFT code and BoltzTraP2 26.3.1", "known_error": "In our tests on 28 metals, its plasma frequencies missed the measured ones by 13% in the median and were mostly too high, most of all in the magnets Fe and FeSn, at 1.7 and 2.6 times the measured."}, "notes": ["BoltzTraP2 interpolated the bands from 675 irreducible k-points. The sums over the Fermi surface are at 300 K, without spin–orbit coupling. The plasma frequency is Drude's, unscreened. All electrons are taken to have one mean free path λ, which isn't calculated. Correlations that make electrons heavier are left out."], "values": {"plasma_frequency_eV": 4.72, "rms_fermi_velocity_1e5_m_per_s": 3.86, "resistivity_times_mean_free_path_1e-16_ohm_m2": 9.32, "lowest_plasma_frequency_eV": 3.62, "highest_plasma_frequency_eV": 5.18, "resistivity_times_mean_free_path_along_best_axis_1e-16_ohm_m2": 8.04, "resistivity_times_mean_free_path_along_worst_axis_1e-16_ohm_m2": 13.7}, "structure": {"cell": {"a": 3.887, "c": 4.441}, "sites": [["Ti", "1a", 0, 0, 0], ["Nb", "2e", 0, 0.5, 0.5], ["Ga", "1c", 0.5, 0.5, 0]], "relaxed_in": "r²SCAN", "starting_structure": "a calculated one from the Alexandria database"}, "ground_state": {"method": "r²SCAN", "program": "dft", "energy_above_hull_meV_per_atom": 70, "magnetic_order": "none"}, "notes_on_the_results": {"notes": ["The plasma frequency is 5.18 eV in the ab plane and 3.62 along c, with a root mean square of 4.72. On their own k-mesh, these sums have 0.96 states per eV and atom at the Fermi level.", "The resistivity times λ is 8.04 × 10⁻¹⁶ Ω m² in the ab plane and 13.7 along c, with a harmonic mean of 9.32."]}, "run_times": {"this_property": ["r²SCAN single point with band energies, 5 runs (4 atoms, 588 k-points): from 6 s (bands at 320 k-points) to 14 s (bands at 675 k-points) on 4 vCPUs, summing to 49 s.", "BoltzTraP2, band interpolation and Boltzmann transport, 3 runs (4 atoms, 3 bands): from 4 s (273 irreducible k-points) to 6 s (675 irreducible k-points) on 4 vCPUs (Intel Xeon), summing to 15 s.", "Together these used 4.3 vCPU-minutes."]}}